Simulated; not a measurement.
{"formula": "ZrSiO4", "space_group": "I4_1/amd", "property": "vacancy", "of": {"defect": "O vacancy", "charge": 0}, "method": {"name": "r²SCAN supercell, relaxed in a fixed cell", "program": "dft", "known_error": "In 25 pure metals the vacancy's energy was 0.3 eV from the measured one on average and up to 1.1 eV off, and O's in twelve oxides 0.8 eV and up to 1.9; no alloy or metallic compound was checked, and of magnetic compounds only two oxides, whose O vacancies were 0.3 and 0.9 eV too high."}, "notes": ["It is in a supercell of 96 atoms that repeats every 11.1 Å.", "In the compound the chemical potential of O is at most its element's, and wherever it is lower, the vacancy costs less by as much.", "Only the neutral defect was calculated, though in a crystal with a gap a charged one may cost less.", "The remaining notes are on the crystal's structure and ground state.", "The gap in r²SCAN is typically 20 to 30% too narrow, by our tests."], "values": {"formation_energy_with_its_atom_put_in_its_element_eV": 6.08, "the_same_with_no_atom_moved_eV": 6.43, "element_as": "O₂ molecules", "change_of_net_moment_muB": 0.0}, "structure": {"origin_choice": 2, "cell": {"a": 6.624, "c": 5.988}, "sites": [["Zr", "4a", 0, 0.75, 0.125], ["Si", "4b", 0, 0.25, 0.375], ["O", "16h", 0, 0.066, 0.1959]], "relaxed_in": "r²SCAN", "starting_structure": "a measured one from the Crystallography Open Database"}, "ground_state": {"method": "r²SCAN", "program": "dft", "energy_above_hull_meV_per_atom": 0, "magnetic_order": "none"}, "notes_on_the_results": {"notes": ["Relaxing moves the nearest atom, Si, by 0.22 Å inwards.", "The crystal's gap in r²SCAN is 5.24 eV, and the vacancy leaves 2.0 electrons in it, about 1.7 eV above the valence band. Its empty levels lie down to about 0.2 eV under the conduction band.", "A learned potential (PET-OMat) gave DFT its first guess. It also pushed the atoms around this vacancy to look for other minima, and the lowest that it reached in that way led DFT to the same energy as another starting structure."]}, "run_times": {"this_property": ["The learned potential PET-OMat, relaxations of a supercell with a vacancy (95 atoms, 1 defect position): 2.3 min on 16 vCPUs (AMD EPYC).", "r²SCAN relaxation in a fixed cell, 3 runs (2×2×2 k-mesh): from 70 s (96 atoms, 4 steps) to 4.3 min (95 atoms, 17 steps) on 16 vCPUs (AMD EPYC), summing to 6.9 min.", "r²SCAN single point, 6 runs (95 atoms): from 16 s (2×2×2 k-mesh) to 1.9 min (2×2×2 k-mesh, spin-polarised) on 16 vCPUs (AMD EPYC), summing to 6.9 min.", "r²SCAN single point, 2 runs (12 atoms): 2 s (4×4×4 k-mesh) and 3 s (6×6×6 k-mesh) on 4 vCPUs (AMD EPYC).", "Together these used 4.3 vCPU-hours.", "Its runs, timed or not, include those on the perfect crystal, but not any shared ones behind its element's energy."]}}